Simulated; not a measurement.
{"formula": "C6H4BrClO", "space_group": "P2_1/c", "property": "spin–orbit splittings at the band edges", "method": {"name": "r²SCAN with spin–orbit coupling", "program": "dft", "known_error": "In our tests on 11 semiconductors with no atom heavier than tellurium, r²SCAN's split-off energies were typically 5% under the measured ones (in Carrier and Wei, arXiv:cond-mat/0403409), while its gaps are usually too narrow, and its spin splittings have had only one test against measurement (Sakano et al., arXiv:1205.3005)."}, "notes": ["The bands, and so the gap, were made self-consistent with spin–orbit coupling, with no atom moved.", "The crystal has an inversion, which with time reversal keeps every level twofold, so no band's spins are split.", "The remaining notes are on the crystal's structure and ground state.", "In a crystal of molecules, the gap in r²SCAN+rVV10 was typically 35 to 45% narrower than by G₀W₀ in our tests."], "structure": {"cell": {"a": 11.375, "b": 3.997, "c": 15.197, "beta": 108.66}, "sites": [["C", "4e", 0.1363, 0.105, 0.1339], ["C", "4e", 0.1617, 0.5149, 0.7239], ["C", "4e", 0.2215, 0.0504, 0.0873], ["C", "4e", 0.2706, 0.6882, 0.7678], ["C", "4e", 0.3313, 0.6234, 0.6302], ["C", "4e", 0.3545, 0.7419, 0.7203], ["H", "4e", 0.0208, 0.2163, 0.2454], ["H", "4e", 0.0511, 0.24, 0.1002], ["H", "4e", 0.2895, 0.722, 0.3383], ["H", "4e", 0.4394, 0.6223, 0.2534], ["O", "4e", 0.0791, 0.0304, 0.2719], ["Br", "4e", 0.1829, 0.2169, 0.965], ["Cl", "4e", 0.4399, 0.6946, 0.5748]], "relaxed_in": "r²SCAN+rVV10", "starting_structure": "a measured one from the Crystallography Open Database"}, "values": {"r²SCAN_gap_without_the_coupling_eV": 3.68, "r²SCAN_gap_with_the_coupling_eV": 3.68, "valence_top_at": "Γ", "conduction_bottom_at": "Γ", "valence_spin_splitting_meV": 0, "valence_spin_splitting_coefficient_α_eV_Å": 0, "conduction_spin_splitting_meV": 0, "conduction_spin_splitting_coefficient_α_eV_Å": 0}, "ground_state": {"method": "r²SCAN+rVV10", "program": "dft", "energy_above_hull_meV_per_atom": 246, "magnetic_order": "none"}, "notes_on_the_results": {"notes": ["Without the coupling, neither edge is a threefold level that lies clear of the other bands, so no split-off energy is given."]}, "run_times": {"this_property": ["r²SCAN single point, 2 runs (52 atoms): 9 s (16 k-points) and 12 s (60 k-points) on 16 vCPUs.", "r²SCAN single point with band energies, 2 runs (52 atoms, 16 k-points): 14 s (bands at 13 k-points) and 77 s (bands at 55 k-points) on 16 vCPUs (Intel Xeon).", "r²SCAN+SOC single point with band energies (52 atoms, 16 k-points, with a search for the band edges over many further k-points): 20 s on 16 vCPUs (AMD EPYC).", "Together these used 35 vCPU-minutes."]}}